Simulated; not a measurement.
{"formula": "BaZn2Hf2O7", "space_group": "I4/mmm", "property": "electric field gradients and quadrupole couplings", "method": {"name": "r²SCAN", "program": "dft", "known_error": "In our tests on 74 crystals, 83 quadrupole couplings of various elements lay typically 10% from the measured ones, and within 25% four times in five, though small ones can be far off."}, "notes": ["The gradients are for atoms at rest. Vzz is the tensor's principal value of largest size. A coupling is the size of eQVzz/h, for the isotope's tabulated quadrupole moment Q (Stone, IAEA, INDC(NDS)-0833, 2021). A site's number counts its element's sites in the structure's order.", "Spin–orbit coupling is left out, which can move the gradients at and beside Hf. In our tests it moved some heavy elements' by next to nothing, and Bi's in Bi₂Se₃ by over half.", "The remaining notes are on the crystal's structure and ground state.", "The gap in r²SCAN is typically 20 to 30% too narrow, by our tests."], "values": {"sites": {"Ba": {"Vzz_1e21_V_per_m2": -4.44, "asymmetry": 0.0, "isotope": "137Ba", "quadrupole_coupling_size_MHz": 25.3, "highest_NQR_line_MHz": 12.7}, "Zn": {"Vzz_1e21_V_per_m2": 3.74, "asymmetry": 0.0, "Vzz_axis": "along c (towards a neighbouring O)", "isotope": "67Zn", "quadrupole_coupling_size_MHz": 11.0, "highest_NQR_line_MHz": 3.31}, "Hf": {"Vzz_1e21_V_per_m2": 3.36, "asymmetry": 0.02, "isotope": "177Hf", "quadrupole_coupling_size_MHz": 274, "highest_NQR_line_MHz": 58.7}, "O1": {"Vzz_1e21_V_per_m2": -0.68, "asymmetry": 0.01, "isotope": "17O", "quadrupole_coupling_size_MHz": 0.419, "highest_NQR_line_MHz": 0.126}, "O2": {"Vzz_1e21_V_per_m2": -5.82, "asymmetry": 0.0, "isotope": "17O", "quadrupole_coupling_size_MHz": 3.6, "highest_NQR_line_MHz": 1.08}, "O3": {"Vzz_1e21_V_per_m2": 3.33, "asymmetry": 0.65, "isotope": "17O", "quadrupole_coupling_size_MHz": 2.06, "highest_NQR_line_MHz": 0.578}}}, "structure": {"cell": {"a": 4.169, "c": 17.58}, "sites": [["Ba", "2a", 0, 0, 0], ["Zn", "4d", 0, 0.5, 0.25], ["Hf", "4e", 0, 0, 0.3831], ["O", "2b", 0, 0, 0.5], ["O", "4e", 0, 0, 0.2627], ["O", "8g", 0, 0.5, 0.1194]], "relaxed_in": "r²SCAN", "starting_structure": "a calculated one from the Alexandria database"}, "ground_state": {"method": "r²SCAN", "program": "dft", "energy_above_hull_meV_per_atom": 95, "magnetic_order": "none"}, "notes_on_the_results": {"notes": ["The remaining notes are on the crystal's structure and ground state.", "The crystal's relaxation began in space group Immm with 12 atoms in the primitive cell, and ended within 0.03 Å of the higher symmetry of space group I4/mmm."]}, "run_times": {"this_property": ["r²SCAN single point with electric field gradients (12 atoms, 243 k-points): 13 s on 4 vCPUs (AMD EPYC)."]}}